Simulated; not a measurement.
{"formula": "BaCuPdF6", "space_group": "C2", "property": "magnetic ground state among collinear orders", "method": {"name": "r²SCAN", "program": "dft", "known_error": "On insulators without a U in our tests, it told rightly whether a magnet has a net moment or is an antiferromagnet in 124 of 135, missed measured ordered moments by 0.4 μB on average, and gave an order to 9 of 22 that really have none. Its competing phases and elements may have used any of our builds. Put on one zero, their energies agreed within 0.13 meV per atom in nine of ten, but about one magnetic run in fifty ended in another state."}, "notes": ["The moments are spins alone, and a site's is that within a sphere whose radius is about 0.4 of its atom's shortest bond.", "A label such as F3 counts that element's sites, in the structure's order."], "caution": "Some of these results are doubtful; see the notes after them.", "values": {"magnetic_order": "ferrimagnetic", "kind_of_order_is_decided_in_this_method": false, "net_moment_μB_per_formula_unit": 1.0, "magnetisation_T": 0.079, "site_moments_μB": {"Cu": -0.77, "Pd": 1.4, "F3": 0.09}, "list_of_orders": [{"order": "spins opposed in all of the Cu–Pd pairs at 3.13 Å, all at 3.22 Å and all of the Cu–Cu pairs at 5.61 Å", "energy_meV_per_magnetic_atom": -2.6}, {"order": "spins opposed in all of the Cu–Pd pairs at 3.13 Å, half at 3.22 Å and all of the Cu–Cu pairs at 5.61 Å", "energy_meV_per_magnetic_atom": -2.6}, {"order": "the ground state's order (spins opposed in all of the Cu–Pd pairs at 3.13 Å, all at 3.22 Å and none of the Cu–Cu pairs at 5.61 Å)", "energy_meV_per_magnetic_atom": -2.6}, {"order": "parallel spins", "energy_meV_per_magnetic_atom": 0}]}, "structure": {"cell": {"a": 5.719, "b": 9.299, "c": 5.575, "beta": 92.77}, "sites": [["Ba", "2a", 0, 0, 0], ["Cu", "2b", 0, 0.3218, 0.5], ["Pd", "2b", 0, 0.6607, 0.5], ["F", "4c", 0.1359, 0.4721, 0.6994], ["F", "4c", 0.1705, 0.1777, 0.6841], ["F", "4c", 0.1854, 0.8055, 0.739]], "relaxed_in": "r²SCAN", "starting_structure": "a calculated one from the Alexandria database"}, "ground_state": {"method": "r²SCAN", "program": "dft", "energy_above_hull_meV_per_atom": 55}, "notes_on_the_results": {"notes": ["By their coarse meshes of k-points, the list's energies can be several meV off.", "The magnetic order is undecided, since the lowest states are too close to rank with confidence. One of them has opposed spins and no net moment, and the values are for another. Spins are opposed in all of the Cu–Pd pairs at 3.15 Å and in all at 3.23 Å.", "This is the lowest state found from 13 collinear starts. The list's distances and energies, per Cu or Pd atom, are from rougher runs with fewer k-points, on the structure relaxed from parallel spins. With the two compared states relaxed and with the full k-points, this state lies 3.7 meV per Cu or Pd atom below parallel spins. The list leaves out further states, from −2.6 up.", "Without a U, the gap in r²SCAN of a compound with moments on an open d shell can be several times too narrow."]}}